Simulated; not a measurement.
{"series": "Loss of a proton from Hf(IV) with 1 × oxalate, at a net charge of q", "what_changes": "the net charge q, by protons", "about": "These values are gathered from the members' own records, and the series may have further members that aren't given here. A pair of members is compared in the methods that have both. The methods disagree on it if two put it in opposite orders, each by more than any stated margin, and it's otherwise too close to tell if one is within that margin. Signs are counted likewise. A percentage is null where the mean size is within the margin. Agreement between methods doesn't show that they're right.", "quantities": [{"quantity": "pKa, with 12 outer waters", "methods_and_checks": ["Single points in def2-TZVPD and SMD water, with any CCSD(T) in a local approximation (DLPNO) and near its basis limit, on B3LYP-D4's structures and vibrations of the lowest forms that a learned potential proposed, at 25 °C. Any CCSD(T) has ωB97M-V's outer waters. All methods share their arrangements, which scatter by about 6 kJ/mol a solute, so small differences between members may be chance. Against 183 pKa values of complexes and oxoacids that were measured, or follow from measured constants, ωB97M-V's values with 12 outer waters were 1.6 powers of ten off on average (26% of their mean size), with a mean error of −0.3. The other methods' average misses were: PBE0-D3(BJ) 2.2, r²SCAN-D4 2.6, CCSD(T) 2.1 (on 81). Between like-charged cases that differ only in the ion or the ligand, the 1548 changes were off by 55% of their measured mean size, and 90% of the 1221 of a power of ten or more had the right sign. Within one oxidation state, the 563 changes were off by 80% of their measured mean size, and 85% of the 362 of a power of ten or more had the right sign. The check of ωB97M-V, whose marks were 2 powers of ten, 50% and 85%, was missed. "], "members": [{"member": "q = +2", "note": "[Hf(C₂O₄)(H₂O)₆]²⁺ ⇌ [Hf(C₂O₄)(OH)(H₂O)₄]⁺ + H₂O + H⁺.", "ωB97M-V": -0.3, "PBE0-D3(BJ)": -3.0, "r²SCAN-D4": -2.4, "CCSD(T)": -1.2}, {"member": "q = 0", "note": "[Hf(C₂O₄)(OH)₂(H₂O)₃] ⇌ [Hf(C₂O₄)(OH)₃(H₂O)]⁻ + H₂O + H⁺.", "ωB97M-V": 7.1, "PBE0-D3(BJ)": 5.2, "r²SCAN-D4": 6.4, "CCSD(T)": 7.0}], "agreement": {"margin": 0.5, "all methods": {"on_each_member's_sign": {"agree": 1, "disagree": 0, "too_close_to_tell": 1}, "on_each_pair's_order": {"agree": 1, "disagree": 0}}, "PBE0-D3(BJ) against ωB97M-V": {"on_each_member's_sign": {"agree": 1, "disagree": 0, "too_close_to_tell": 1}, "on_each_pair's_order": {"agree": 1, "disagree": 0}, "mean_difference": -2.3, "mean_absolute_difference_as_percent_of_the_mean_size": 62.2, "mean_absolute_difference_in_changes_between_members_as_percent_of_their_mean_size": 10.8}, "r²SCAN-D4 against ωB97M-V": {"on_each_member's_sign": {"agree": 1, "disagree": 0, "too_close_to_tell": 1}, "on_each_pair's_order": {"agree": 1, "disagree": 0}, "mean_difference": -1.4, "mean_absolute_difference_as_percent_of_the_mean_size": 37.8, "mean_absolute_difference_in_changes_between_members_as_percent_of_their_mean_size": 18.9}, "CCSD(T) against ωB97M-V": {"on_each_member's_sign": {"agree": 1, "disagree": 0, "too_close_to_tell": 1}, "on_each_pair's_order": {"agree": 1, "disagree": 0}, "mean_difference": -0.5, "mean_absolute_difference_as_percent_of_the_mean_size": 13.5, "mean_absolute_difference_in_changes_between_members_as_percent_of_their_mean_size": 10.8}}}, {"quantity": "pKa, with no outer waters", "methods_and_checks": ["Single points in def2-TZVPD and SMD water, with any CCSD(T) in a local approximation (DLPNO) and near its basis limit, on B3LYP-D4's structures and vibrations of the lowest forms that a learned potential proposed, at 25 °C. Each species' form was chosen by ωB97M-V, allowing for outer waters, and so needn't be its lowest without them, or in another method. Against 184 pKa values of complexes and oxoacids that were measured, or follow from measured constants, ωB97M-V's values with no outer waters were 3.7 powers of ten off on average (61% of their mean size), with a mean error of −1.6. The other methods' average misses were: PBE0-D3(BJ) 3.7, r²SCAN-D4 3.6, LC-ωPBE-D3(BJ) 3.8, CCSD(T) 4.3 (on 98). Between like-charged cases that differ only in the ion or the ligand, the 1583 changes were off by 91% of their measured mean size, and 87% of the 1256 of a power of ten or more had the right sign. Within one oxidation state, the 564 changes were off by 118% of their measured mean size, and 85% of the 363 of a power of ten or more had the right sign. The check of ωB97M-V, whose marks were 2 powers of ten, 50% and 85%, was missed. "], "members": [{"member": "q = +2", "note": "[Hf(C₂O₄)(H₂O)₆]²⁺ ⇌ [Hf(C₂O₄)(OH)(H₂O)₄]⁺ + H₂O + H⁺.", "ωB97M-V": -5.2, "PBE0-D3(BJ)": -3.9, "r²SCAN-D4": -3.9, "LC-ωPBE-D3(BJ)": -3.4, "CCSD(T)": -4.5}, {"member": "q = 0", "note": "[Hf(C₂O₄)(OH)₂(H₂O)₃] ⇌ [Hf(C₂O₄)(OH)₃(H₂O)]⁻ + H₂O + H⁺.", "ωB97M-V": 0.9, "PBE0-D3(BJ)": 2.4, "r²SCAN-D4": 2.6, "LC-ωPBE-D3(BJ)": 2.6, "CCSD(T)": 2.4}], "agreement": {"margin": 0.5, "all methods": {"on_each_member's_sign": {"agree": 2, "disagree": 0}, "on_each_pair's_order": {"agree": 1, "disagree": 0}}, "PBE0-D3(BJ) against ωB97M-V": {"on_each_member's_sign": {"agree": 2, "disagree": 0}, "on_each_pair's_order": {"agree": 1, "disagree": 0}, "mean_difference": 1.4, "mean_absolute_difference_as_percent_of_the_mean_size": 45.9, "mean_absolute_difference_in_changes_between_members_as_percent_of_their_mean_size": 3.3}, "r²SCAN-D4 against ωB97M-V": {"on_each_member's_sign": {"agree": 2, "disagree": 0}, "on_each_pair's_order": {"agree": 1, "disagree": 0}, "mean_difference": 1.5, "mean_absolute_difference_as_percent_of_the_mean_size": 49.2, "mean_absolute_difference_in_changes_between_members_as_percent_of_their_mean_size": 6.6}, "LC-ωPBE-D3(BJ) against ωB97M-V": {"on_each_member's_sign": {"agree": 2, "disagree": 0}, "on_each_pair's_order": {"agree": 1, "disagree": 0}, "mean_difference": 1.75, "mean_absolute_difference_as_percent_of_the_mean_size": 57.4, "mean_absolute_difference_in_changes_between_members_as_percent_of_their_mean_size": 1.6}, "CCSD(T) against ωB97M-V": {"on_each_member's_sign": {"agree": 2, "disagree": 0}, "on_each_pair's_order": {"agree": 1, "disagree": 0}, "mean_difference": 1.1, "mean_absolute_difference_as_percent_of_the_mean_size": 36.1, "mean_absolute_difference_in_changes_between_members_as_percent_of_their_mean_size": 13.1}}}]}